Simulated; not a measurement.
{"subject": "Diffusion of one Ga adatom on bare wurtzite ZnO(10-10)", "series": ["Adatoms on bare wurtzite ZnO(10-10), in which the adatom changes", "Ga adatoms on bare faces of compounds and semiconductors, in which the substrate changes"], "substrate": "The cell has Zn₆₄O₆₄ and one adatom, in 12.90 × 10.39 Å at 90°, and is 24.8 Å high. The slab was cut from the bulk crystal, with 4 bilayers, of which the lowest 2 are held. Its back is bare. Its lattice constants are r²SCAN+rVV10's. The clean slab was relaxed in each semilocal method, also from one random shake, which found nothing lower by over 0.02 eV.", "method": {"r²SCAN+rVV10": "Plane-wave PAW in the DFT code, with a cutoff of 570 eV (the middle of a smooth one), 2 × 2 k-points shifted off Γ, Gaussian smearing of 0.01 eV extrapolated to zero, and a dipole correction. Spin is collinear, with a free moment. Each site and saddle is converged to 0.03 eV/Å on DFT's own forces, and each saddle's DFT curvature along its path is negative or nearly zero, unless a doubt says otherwise. Forces had an SCF tolerance of 1e-6 eV an atom, which is looser than the default. Each energy had the default, and the program's search for lower electronic states.", "rev-vdW-DF2": "Converged in the same way in the same cell, with a cutoff of 510 eV. Its points began at r²SCAN+rVV10's, and it had no search of its own for other sites or paths.", "PBEsol": "Converged in the same way in the same cell, with a cutoff of 510 eV. Its points began at r²SCAN+rVV10's, and it had no search of its own for other sites or paths.", "HSE06+D3(BJ)": "Single points on r²SCAN+rVV10's structures, at 510 eV, with the search for lower electronic states. D3 has its published weights, under which its coefficients can jump along a path, so the barriers are HSE06's without it. Only each route's highest saddle was repeated.", "search": "The learned potential PET-MAD-S v1.6.0, corrected to this case's 30 r²SCAN+rVV10 points, proposed the structures. From 18 unlike places it found 1 site and traced 2 paths between sites. Exchange with the surface's atoms isn't covered. Every energy here is DFT's, but which sites a saddle joins, and the stability of each point in other directions, rest on that corrected potential. One more round let routes stop at minima beneath the surface that lie above the lowest site, and gave no clearly lower route on the corrected potential.", "left_out": "The energies have no zero-point or thermal part, and no spin–orbit coupling. The cell is neutral, and the surface has no defects but those named."}, "known_errors": ["Against 87 measured barriers on flat faces, mostly of metals, r²SCAN+rVV10's median error is 26% (0.08 eV), more often too high than too low, which misses our mark of 20%. Between cases that share an adatom or a substrate and differ by over 0.1 eV, it has the right order in 169 of 186 pairs, with a mean error of 47% of the mean difference. The measurements have errors too, and those of different laboratories sometimes differ severalfold. Only 9 of them aren't on metals (Ge(001), Si(001), TiO2(110), graphene), and there the median error is 31% (0.09 eV), or 26% in PBEsol.", "Against 26 measured adsorption energies of metal atoms, nearly all on metals, r²SCAN+rVV10's median error is 26% (0.53 eV; always guessing the measured median gives 15%), and it binds too strongly in 21. That misses our mark of 10%.", "A harder search from other starts, begun on another potential, was made for 19 random cases of this sort (4 slower ones, on the less symmetric faces above all, had not ended, and may do worse). It changed 1 of 18 barriers by over 0.03 eV (+0.12 eV), and 3 more had a value in only one of the searches. Rearranged structures are only met by chance, and it met one over 0.1 eV below the usual search's lowest in 4 of those cases. In one its lowest site was 0.1 eV (3%) lower.", "Thicker or wider slabs of this sort weren't tried with an adatom."], "meanings": "An adsorption energy is from the clean slab and the free atom, and is negative where the atom binds. A barrier for hopping is the highest saddle on the lowest route that was found from the adatom's lowest site to a copy of it, less that site's energy. A structure counts as rearranged, and not as a site, if an atom of the slab has left its place, or if the adatom lies over 2 Å below where it would touch the slab from above (by covalent radii).", "doubts": ["Some of these results are doubtful; see the notes after them."], "energies_eV": {"barrier for hopping, in the easiest direction": {"r²SCAN+rVV10": 0.24, "rev-vdW-DF2": 0.217, "PBEsol": 0.267, "HSE06": 0.221}, "barrier for hopping, in any other direction": {"r²SCAN+rVV10": 1.485, "rev-vdW-DF2": 1.4, "PBEsol": 1.343, "HSE06": 1.644}, "adsorption energy": {"r²SCAN+rVV10": -2.508, "rev-vdW-DF2": -2.588, "PBEsol": -2.701, "HSE06+D3(BJ)": -2.196}}, "agreement_between_methods": ["The barrier for hopping spans 0.050 eV among these 4 methods, or 21% of their mean size.", "The adsorption energy spans 0.505 eV among these 4 methods, or 20% of their mean size.", "They agree on the sign of each energy that more than one of them gives."], "rates_per_second": {"about": "At 25, 100, 250 and 400 °C, for crossing one copy of that saddle from the site that its barrier counts from, by transition-state theory with no tunnelling or recrossing. Every method takes r²SCAN+rVV10's prefactors, which treat the adatom alone, on a held slab, as a quantum harmonic oscillator. The prefactors haven't been checked against measurements, and an error of 0.1 eV in a barrier changes a rate 49-fold at 25 °C and 5.6-fold at 400 °C.", "hopping, in the easiest direction": {"prefactor": "3.0e12, 3.0e12, 3.1e12, 3.1e12 (from vibrations of 1.3, 3.1 and 5.4 THz at the site, and 1.0 and 6.9 THz across the saddle)", "r²SCAN+rVV10": "2.7e8, 1.7e9, 1.5e10, 4.9e10", "rev-vdW-DF2": "6.5e8, 3.6e9, 2.5e10, 7.3e10", "PBEsol": "9.3e7, 7.5e8, 8.2e9, 3.1e10", "HSE06": "5.6e8, 3.2e9, 2.3e10, 6.8e10", "fastest_over_slowest": "7, 4.7, 3, 2.4"}, "hopping, in any other direction": {"prefactor": "2.4e12, 2.4e12, 2.4e12, 2.4e12 (from vibrations of 1.3, 3.1 and 5.4 THz at the site, and 2.1 and 4.4 THz across the saddle)", "r²SCAN+rVV10": "1.9e-13, 2.1e-8, 1.2e-2, 1.8e1", "rev-vdW-DF2": "5.2e-12, 2.9e-7, 7.7e-2, 7.8e1", "PBEsol": "4.7e-11, 1.7e-6, 2.7e-1, 2.1e2", "HSE06": "3.9e-16, 1.5e-10, 3.4e-4, 1.2e0", "fastest_over_slowest": "1.2e5, 1.2e4, 7.9e2, 1.8e2"}}, "routes_in_r²SCAN+rVV10": {"barrier for hopping, in the easiest direction": "The route runs along [1-210]. On the corrected potential the route has 1 move, of 3.2 Å, and advances by (-3.2, 0.0) Å.", "barrier for hopping, in any other direction": "The route runs across [1-210]. On the corrected potential the route has 1 move, of 5.2 Å, and advances by (0.0, 5.2) Å."}, "sites_and_saddles_in_r²SCAN+rVV10": {"lowest site": {"nearest_neighbours_A": "2 O at 2.08, 1 Zn at 2.75", "height_over_the_clean_slab's_outermost_atom_A": 1.58, "most_displaced_atom_of_the_slab": "Zn, by 0.34 Å", "adatom's_Bader_charge_e": 0.72, "adatom's_Hirshfeld_moment_muB": 0.02, "cell's_moment_muB": 0.97, "highest_filled_and_lowest_empty_level_at_the_sampled_k_points_from_the_vacuum_eV": {"HSE06+D3(BJ)": [-3.62, -3.48]}, "atoms_around_the_adatom_A": "Ga 0.00 0.00 0.00; O 1.43 -0.27 -1.48; O -1.43 -0.27 -1.48; Zn 0.00 0.40 -2.72; Zn 1.62 -2.11 -1.95; Zn -1.63 -2.11 -1.95; O 0.00 2.32 -2.53; O 0.00 -2.86 -2.56; Zn 3.19 0.33 -2.35; Zn -3.19 0.33 -2.35; Zn 1.61 3.18 -1.92; Zn -1.61 3.18 -1.92"}, "saddle of the hop in the easiest direction": {"energy_over_the_lowest_site_eV": 0.24, "nearest_neighbours_A": "1 O at 1.88", "height_over_the_clean_slab's_outermost_atom_A": 1.65, "most_displaced_atom_of_the_slab": "Zn, by 0.16 Å", "adatom's_Bader_charge_e": 0.7, "adatom's_Hirshfeld_moment_muB": 0.05, "cell's_moment_muB": 0.99, "highest_filled_and_lowest_empty_level_at_the_sampled_k_points_from_the_vacuum_eV": {"HSE06+D3(BJ)": [-3.44, -3.29]}, "adatom's_rough_share_of_the_motion_along_the_path": 0.94, "atoms_around_the_adatom_A": "Ga 0.00 0.00 0.00; O 0.00 -0.97 -1.60; Zn -1.69 -0.34 -2.60; Zn 1.70 -0.34 -2.60; Zn 0.00 2.52 -1.97; O -1.58 1.61 -2.57; O 1.59 1.61 -2.57; Zn 0.00 -2.86 -2.04; O -3.18 -0.94 -1.58; O 3.19 -0.94 -1.58"}, "saddle of the hop in another direction": {"energy_over_the_lowest_site_eV": 1.485, "nearest_neighbours_A": "1 O at 2.12, 2 Zn at 2.73, 1 O at 3.06, 1 O at 3.07, 1 Zn at 3.25", "height_over_the_clean_slab's_outermost_atom_A": 1.4, "most_displaced_atom_of_the_slab": "Zn, by 0.33 Å", "adatom's_Bader_charge_e": 0.73, "adatom's_Hirshfeld_moment_muB": 0.02, "cell's_moment_muB": 0.97, "highest_filled_and_lowest_empty_level_at_the_sampled_k_points_from_the_vacuum_eV": {"HSE06+D3(BJ)": [-3.49, -3.35]}, "adatom's_rough_share_of_the_motion_along_the_path": 0.88, "atoms_around_the_adatom_A": "Ga 0.00 0.00 0.00; O 0.01 -0.32 -2.10; Zn -1.77 0.53 -2.01; Zn 1.79 0.53 -2.00; O -1.58 2.24 -1.36; O 1.60 2.24 -1.36; Zn 0.01 -2.34 -2.26; O -1.59 -2.87 -1.36; O 1.62 -2.87 -1.36; Zn 0.01 2.91 -2.21; O -3.30 -0.41 -2.45; O 3.32 -0.41 -2.44"}}, "clean_surface": {"band_edges_on_a_Γ_centred_2x2_mesh_from_the_vacuum_eV": {"r²SCAN+rVV10": [-5.91, -4.65], "HSE06+D3(BJ)": [-6.7, -4.17]}, "the_same_at_the_k_points_of_the_adatom's_runs,_which_can_miss_the_edges": {"r²SCAN+rVV10": [-6.07, -4.2], "HSE06+D3(BJ)": [-6.86, -3.74]}}, "free_atom": {"moment_muB": {"r²SCAN+rVV10": 1.0, "rev-vdW-DF2": 1.0, "PBEsol": 1.0, "HSE06+D3(BJ)": 1.0}}, "notes_on_the_results": {"doubts": ["In r²SCAN+rVV10 the lowest site, saddle of the hop in the easiest direction and saddle of the hop in another direction have partly filled or nearly touching levels, so the energy and moment there may depend on the cell and the k-mesh, and no polaron was sought.", "For the lowest site, saddle of the hop in the easiest direction and saddle of the hop in another direction, the program warned in HSE06+D3(BJ) that the gap may close between the k-points."]}, "run_times": ["r²SCAN+rVV10 relaxation of a clean slab (128 atoms): 177 s on 16 vCPUs (AMD EPYC).", "search for sites and paths on the learned potential PET-MAD-S v1.6.0 (129 atoms): 203 s on 16 vCPUs (AMD EPYC).", "r²SCAN+rVV10 single points that steer the search in the DFT code, 10 runs (129 atoms): 11 to 17 s each on one H100.", "search for sites and paths on the learned potential PET-MAD-S v1.6.0, corrected to the DFT points so far, 5 runs (129 atoms): 97 to 508 s each on 16 vCPUs (AMD EPYC, Intel Xeon).", "r²SCAN+rVV10 points that settle a minimum, and its search for lower states, in the DFT code, 2 runs (129 atoms): 37 to 45 s each on one H100.", "r²SCAN+rVV10 points that settle a saddle, and its search for lower states, in the DFT code, 3 runs (129 atoms): 44 to 70 s each on one H100.", "r²SCAN+rVV10 single point of a clean slab, with the search for lower states, in the DFT code (128 atoms): 124 s on 16 vCPUs (AMD EPYC).", "r²SCAN+rVV10 states of a free atom in the DFT code (1 atoms): 394 s on 8 vCPUs (Intel Xeon).", "r²SCAN+rVV10 single point of a clean slab, for its band edges, in the DFT code (128 atoms): 7 s on one H200.", "r²SCAN+rVV10 single points for the adatom's vibrations in the DFT code, 3 runs (129 atoms): 29 to 32 s each on one H100.", "rev-vdW-DF2 relaxation of a clean slab, 2 runs (128 atoms): 33 to 136 s each on 16 vCPUs (AMD EPYC).", "rev-vdW-DF2 single point of a clean slab, with the search for lower states, in the DFT code (128 atoms): 88 s on 16 vCPUs (AMD EPYC).", "rev-vdW-DF2 states of a free atom in the DFT code (1 atoms): 200 s on 8 vCPUs (AMD EPYC).", "rev-vdW-DF2 points that settle a minimum, and its search for lower states, in the DFT code (129 atoms): 53 s on one H100.", "rev-vdW-DF2 points that settle a saddle, and its search for lower states, in the DFT code, 2 runs (129 atoms): 41 to 48 s each on one H100.", "PBEsol relaxation of a clean slab, 2 runs (128 atoms): 18 to 107 s each on 16 vCPUs (AMD EPYC).", "PBEsol single point of a clean slab, with the search for lower states, in the DFT code (128 atoms): 101 s on 16 vCPUs (AMD EPYC).", "PBEsol states of a free atom in the DFT code (1 atoms): 43 s on 8 vCPUs (AMD EPYC).", "PBEsol points that settle a minimum, and its search for lower states, in the DFT code (129 atoms): 31 s on one H100.", "PBEsol points that settle a saddle, and its search for lower states, in the DFT code, 2 runs (129 atoms): 34 to 37 s each on one H100.", "HSE06+D3(BJ) single point of a clean slab, with the search for lower states, in the DFT code (128 atoms): 51 s on one H200.", "HSE06+D3(BJ) states of a free atom in the DFT code (1 atoms): 113 s on 8 vCPUs (AMD EPYC).", "HSE06+D3(BJ) single point of a clean slab, for its band edges, in the DFT code (128 atoms): 11 s on one H200.", "HSE06+D3(BJ) single points, with the search for lower states, in the DFT code (129 atoms): 140 s on one H100."]}